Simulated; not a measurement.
{"formula": "InSe", "space_group": "C2/m", "property": "relaxed structure and formation energy", "method": {"name": "r²SCAN+rVV10", "program": "dft", "known_error": "On layered crystals in our tests, it missed measured formation enthalpies by 0.08 eV per atom and volumes by 1.9% on average. Its competing phases and elements may have used one too. Put on one zero, their energies agreed within 0.13 meV per atom in nine of ten, but about one magnetic run in fifty ended in another state."}, "notes": ["A learned potential took the relaxation's first steps, and DFT finished it. No distortion of lower symmetry was looked for, except any that an order of spins or orbitals brings, so the crystal may be unstable against one.", "The hull is built from a list of measured and predicted phases of these elements, in the same method. Most of those were relaxed by a learned potential and then loosely by DFT, which in a few left the potential's cell as it was.", "A crystal with this formula and space group has been made, but this one began from another, predicted structure, and needn't have the same arrangement of atoms.", "The formation energy is relative to fcc In and trigonal Se.", "The gap in r²SCAN+rVV10 is typically 20 to 30% too narrow, by our tests."], "values": {"formation_energy_eV_per_atom": -0.618, "energy_above_hull_meV_per_atom": 36, "cohesive_energy_eV_per_atom": 3.29, "band_gap_eV": 1.53, "gap_is_direct": false, "least_direct_gap_eV": 1.58, "density_g_per_cm3": 5.41, "volume_Å3_per_atom": 29.75, "magnetic_order": "none", "dimensions_of_bonding": 2, "is_polar": false, "nearest_neighbours_Å": {"In–Se": 2.65}, "neighbours": {"In": "4 Se (2 at 2.65, 1 at 2.74 and 1 at 3.44 Å) and 1 In at 2.78 Å [InSe₄, all to one side, with angles of 76, 92, 99 and 162°]", "Se": "4 In (2 at 2.65, 1 at 2.74 and 1 at 3.44 Å)"}, "lowest_mixture_of_other_formulas": [{"formula": "In6Se7", "space_group": "P2_1/m", "share_of_atoms": 0.65, "formation_energy_eV_per_atom": -0.645, "structure_is_from": "the Materials Project"}, {"formula": "In4Se3", "space_group": "Pnnm", "share_of_atoms": 0.35, "formation_energy_eV_per_atom": -0.552, "structure_is_from": "the Materials Project"}], "energy_above_that_mixture_meV_per_atom": -5}, "measured": ["Measured on InSe (R3m): band gap 1.26 eV (300 K, Photoluminescence).", "Measured on InSe (phase not stated): band gap 1.3 eV (298 K, direct, bulk).", "Measured on InSe (phase not stated): band gap 1.27 eV (single crystal, n-type, long-wavelength photoresponse cut-off, photocurrent spectrum cut-off).", "Measured on InSe (phase not stated): density 5.55 g/cm³.", "Measured on InSe (phase not stated): formation enthalpy -28.2 kcal/mol, or -0.611 eV/atom (298 K, combustion calorimetry).", "Measured on InSe (phase not stated): formation enthalpy -28 kcal/mol (298 K).", "Measured on InSe (phase not stated): formation enthalpy -120 kJ/mol.", "Measured on InSe (hexagonal layered): smallest direct gap 1.4 eV."], "structure": {"cell": {"a": 11.366, "b": 4.035, "c": 6.113, "beta": 121.91}, "sites": [["In", "4i", 0.1393, 0, 0.0792], ["Se", "4i", 0.1883, 0, 0.6856]], "relaxed_in": "r²SCAN+rVV10", "before_relaxation": {"source": "a calculated one from the Alexandria database", "space_group": "C2/m", "cell": {"a": 11.461, "b": 4.128, "c": 6.358, "beta": 121.29}, "sites": [["In", "4i", 0.1382, 0, 0.0674], ["Se", "4i", 0.1942, 0, 0.6958]]}}, "notes_on_the_results": {"notes": ["Through its 4 Se, In shares edges with 4 In, and corners with 4 In (In–Se–In 99 to 162°).", "The strongest bonds, judged by their lengths, form layers, and the shortest contact between those is In–Se at 3.44 Å.", "The crystal lies 36 meV per atom above another structure of this formula, one from the Materials Project in space group R3m. That structure has a formation energy of −0.654 eV per atom and 29.4 Å³ per atom, and is listed with 4 atoms in its primitive cell. On its own mesh of k-points, that structure's gap is 0.8 eV in r²SCAN+rVV10 (a full calculation, which looks between those k-points, may find it up to 1 eV narrower, or closed). The Materials Project or the COD lists a sample in that space group.", "No moments survive from a start with parallel spins.", "The band gap is indirect, from a point near k = (0.83, 0, −0.19) to a point near k = (0.67, 0, −0.08). At their nearest, the two edges' k-points lie 0.11 Å⁻¹ apart. The least direct gap lies at a point near k = (0.73, 0, −0.08). Here k is in the reciprocal axes of the conventional cell."]}, "run_times": {"relaxation_and_ground_state": ["The learned potential PET-MAD, first guess at the structure, which DFT may not use (4 atoms): 17 s on 4 vCPUs (AMD EPYC).", "r²SCAN+rVV10 single point (4 atoms, 72 k-points, spin-polarised): 10 s on 4 vCPUs (AMD EPYC).", "r²SCAN+rVV10 relaxation (4 atoms, 72 k-points, 8 steps): 14 s on 4 vCPUs (AMD EPYC).", "r²SCAN+rVV10 relaxation (4 atoms, 320 k-points, 7 steps): 12 s on 16 vCPUs (AMD EPYC).", "r²SCAN+rVV10 single point with band energies, 4 runs (4 atoms, 80 k-points): from 6 s (bands at 15 k-points) to 12 s (bands at 154 k-points) on 4 vCPUs (AMD EPYC), summing to 32 s.", "Together these used 8.1 vCPU-minutes."]}}